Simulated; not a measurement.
{"formula": "YMg3Ni2", "space_group": "C2/m", "property": "orbital make-up of the electronic states", "method": {"name": "r²SCAN, with Löwdin's projections of the states", "program": "our DFT code", "known_error": "In our tests on 61 crystals, our DFT code and VASP agreed within 0.05 eV on a centre and 1 point on a share nine times in ten, but another choice of orbitals often changes a share by 10 to 60% of itself, and typically moves a centre by 0.1 eV, or by 0.3 for an early metal's d and 0.7 for a metal's p."}, "notes": ["Our DFT code projects the states on free atoms' orbitals, made orthogonal by Löwdin's method, and our own script averages over energy, so counts and shares are approximate.", "A shell's centre is the mean energy of the middle 80% of its filled states, over all its element's atoms, and its marks are the means around their 10% and 90% points. Its count includes its share of the bonds, so a formally empty shell has one too.", "Energies are from the Fermi level, and states are counted down to −12 eV, or −17 for Y 4d. A shell may have gaps between its marks, so its centre is a mean and needn't be a level. Weight in a distant band can pull a mark far out, and the centre too.", "Densities of states are of both spins, and are converged to about 5%, except beside narrow peaks and in dips. Those at the Fermi level are averaged over about 0.1 eV, so beside a steep edge they take in its tail.", "The d shell of Y is wide enough to take in part of the neighbours' states, so its weight in the filled states and at the Fermi level can be too high."], "caution": "Some of these results are doubtful; see the notes after them.", "structure": {"cell": {"a": 14.724, "b": 3.766, "c": 10.355, "beta": 123.12}, "sites": [["Y", "4i", 0.15, 0, 0.2281], ["Mg", "4i", 0.1501, 0, 0.7383], ["Mg", "4i", 0.4157, 0, 0.5498], ["Mg", "4i", 0.4189, 0, 0.08], ["Ni", "4i", 0.2293, 0, 0.043], ["Ni", "4i", 0.2332, 0, 0.5516]], "relaxed_in": "r²SCAN", "starting_structure": "a calculated one from the Alexandria database"}, "values": {"filled_shells": {"Y 4d": {"electrons_per_atom": 2.5, "centre_eV": -1.91, "lower_mark_eV": -3.8, "upper_mark_eV": -0.4}, "Ni 3d": {"electrons_per_atom": 9.0, "centre_eV": -1.86, "lower_mark_eV": -2.9, "upper_mark_eV": -0.8}}, "states_at_the_fermi_level_per_eV_per_atom": 0.53, "mean_states_per_eV_per_atom_in_ranges_from_the_fermi_level": {"−1.5 to 0 eV": 1.07, "−0.3 to 0 eV": 0.57, "0 to 0.3 eV": 0.54, "0 to 1.5 eV": 0.54}, "shares_at_the_fermi_level_percent": {"Ni 3d": 31, "Y 4d": 23, "the rest": 46}, "states_at_the_fermi_level_per_eV_per_atom_of_its_element": {"Y 4d": 0.72, "Ni 3d": 0.5}}, "ground_state": {"method": "r²SCAN", "program": "our DFT code", "energy_above_hull_meV_per_atom": 76, "magnetic_order": "none"}, "notes_on_the_results": {"notes": ["Within 1.5 eV of the Fermi level the density of states, per eV and atom and averaged over about 0.1 eV, is highest (1.83) at −1.20 eV. Within 1.5 eV of the Fermi level it is lowest (0.45) at +1.40 eV.", "The rest of the states lies in shells that aren't named, such as most elements' outer s, or in no orbital, as between the atoms. At the Fermi level it is so large that the named shells are a poor description. Most metals' empty p shells aren't projected on, so their neighbours' counts and shares take in part of that weight."]}, "run_times": {"this_property": ["Our DFT code, r²SCAN single point with density of states (12 atoms, 10×10×10 k-mesh, 19×19×19 k-mesh for the density of states): 3.9 min on 16 vCPUs (AMD EPYC)."]}}